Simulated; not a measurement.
{"formula": "WB", "space_group": "I4_1/amd", "property": "relaxed structure and ground state", "method": {"name": "vdW-DF3-opt2", "program": "VASP 6.6.1", "in_general": "The crystal is relaxed with density functional theory in VASP, a plane-wave PAW code, using vdW-DF3-opt2, a nonlocal van der Waals functional, with spin. DFT starts from a learned potential's guess (PET-MAD or PET-OMat) where that lies near the starting structure, and from the starting structure too where the guess goes far. A few collinear magnetic orders are tried wherever a moment survives, and the relaxation keeps the starting symmetry unless such an order lowers it. All this is at 0 K, for perfectly ordered crystals, without zero-point energy, spin–orbit coupling or a Hubbard U. VASP gives the energies, forces and stresses, and our own optimiser moves the atoms and the cell, with the stress corrected for the finite cutoff."}, "values": {"volume_Å3_per_atom": 10.38, "density_g_per_cm3": 15.57, "formation_energy_eV_per_atom": -0.367, "band_gap_eV": 0.0, "magnetic_order": "none"}, "structure": {"origin_choice": 2, "cell": {"a": 3.133, "c": 16.922}, "sites": [["W", "8e", 0, 0.25, 0.0721], ["B", "8e", 0, 0.25, 0.2187]], "relaxed_in": "vdW-DF3-opt2", "starting_structure": "a measured one from the Crystallography Open Database", "before_relaxation": {"space_group": "I4_1/amd", "origin_choice": 2, "cell": {"a": 3.115, "c": 16.93}, "sites": [["W", "8e", 0, 0.25, 0.072], ["B", "8e", 0, 0.25, 0.227]]}}, "measured": ["Measured at an unlisted temperature: a = 3.115 Å and c = 16.930 Å (Wyckoff, Crystal Structures, volume 1, 1963; COD 9008954). The relaxed volume is 1.1% larger. In the measured cell, the relaxed fractional coordinates put every atom within 0.15 Å of its measured place. One B atom's 2 nearest B in the measured crystal lie at a mean of 1.74 Å, and in the relaxed one the same atoms lie at a mean of 1.89 Å. Either the calculation or the measurement may be at fault, since published coordinates are often much less sure than the cell."], "notes_on_the_results": {"notes": ["Relaxed WB: space group I4_1/amd, 8 atoms in the primitive cell, 10.38 Å³ per atom, 15.57 g/cm³", "Neighbours: W has 7 B (4 at 2.32, 2 at 2.35 and 1 at 2.48 Å) and 10 W (4 at 2.85, 2 at 2.90 and 4 at 3.13 Å). B has 2 B at 1.89 Å (112° apart) and 7 W (4 at 2.32, 2 at 2.35 and 1 at 2.48 Å).", "Formation energy: −0.367 eV per atom, from bcc W (space group Im-3m) and α-rhombohedral B (space group R-3m).", "Magnetism: no moments. No lower state came from starting with parallel spins.", "Band gap (vdW-DF3-opt2): none, so it is a metal. The density of states at the Fermi level, averaged over about 0.1 eV, is 0.30 per eV per atom."]}, "run_times": {"this_calculation": ["VASP, vdW-DF3-opt2 single point, 4 runs (8 atoms): from 22 s (64 k-points, spin-polarised, light settings) to 55 s (675 k-points) on 16 vCPUs, summing to 2.2 min.", "The learned potential PET-OMat, finite-difference Hessian to precondition DFT's relaxation, 2 runs (8 atoms): 7 to 8 s each on 4 vCPUs (AMD EPYC).", "VASP, vdW-DF3-opt2 relaxation, 2 runs (8 atoms): 77 s (256 k-points, 4 steps) and 88 s (675 k-points, 3 steps) on 16 vCPUs.", "VASP, vdW-DF3-opt2 single point with band energies (8 atoms, 675 k-points, bands at 157 k-points): 62 s on 16 vCPUs (AMD EPYC).", "Together these used 97 vCPU-minutes."]}}